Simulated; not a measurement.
{"formula": "La5CoGa2", "space_group": "Pbam", "property": "electric field gradients and quadrupole couplings", "method": {"name": "r²SCAN", "program": "dft", "known_error": "In our tests on 74 crystals, 83 quadrupole couplings of various elements lay typically 10% from the measured ones, and within 25% four times in five, though small ones can be far off."}, "notes": ["The gradients are for atoms at rest. Vzz is the tensor's principal value of largest size. A coupling is the size of eQVzz/h, for the isotope's tabulated quadrupole moment Q (Stone, IAEA, INDC(NDS)-0833, 2021). A site's number counts its element's sites in the structure's order.", "At La1, La2, La3 and Co, a coarser mesh of k-points may change the gradient by up to a quarter, or by 0.04 × 10²¹ V/m² where it is small.", "The remaining notes are on the crystal's structure and ground state.", "r²SCAN puts the magnetic metals Cr, Fe and Co too low in energy beside many of their compounds, so one that has been made can seem unstable, most of all where that element is among its competing phases."], "structure": {"cell": {"a": 8.171, "b": 11.788, "c": 4.807}, "sites": [["La", "2a", 0, 0, 0], ["La", "4g", 0.1322, 0.3055, 0], ["La", "4h", 0.1853, 0.5761, 0.5], ["Co", "2c", 0, 0.5, 0], ["Ga", "4h", 0.078, 0.8366, 0.5]], "relaxed_in": "r²SCAN", "starting_structure": "a calculated one from the Alexandria database"}, "values": {"sites": {"La1": {"Vzz_1e21_V_per_m2": 20.6, "asymmetry": 0.48, "isotope": "139La", "quadrupole_coupling_size_MHz": 103, "highest_NQR_line_MHz": 21.5}, "La2": {"Vzz_1e21_V_per_m2": 19.4, "asymmetry": 0.03, "isotope": "139La", "quadrupole_coupling_size_MHz": 96.4, "highest_NQR_line_MHz": 20.7}, "La3": {"Vzz_1e21_V_per_m2": 4.57, "asymmetry": 0.39, "isotope": "139La", "quadrupole_coupling_size_MHz": 22.8, "highest_NQR_line_MHz": 4.81}, "Co": {"Vzz_1e21_V_per_m2": 13.7, "asymmetry": 0.11, "isotope": "59Co", "quadrupole_coupling_size_MHz": 139, "highest_NQR_line_MHz": 29.8}, "Ga": {"Vzz_1e21_V_per_m2": -2.2, "asymmetry": 0.69, "Vzz_axis": "along c", "isotope": "69Ga", "quadrupole_coupling_size_MHz": 9.11, "highest_NQR_line_MHz": 4.9}}}, "ground_state": {"method": "r²SCAN", "program": "dft", "energy_above_hull_meV_per_atom": 25, "magnetic_order": "none"}, "notes_on_the_results": {"notes": ["By Löwdin's projections, Ga's p orbital along the axis of Vzz holds 0.83 electrons, and the two across it 0.78 each on average. These counts move charge from anions to cations, so they compare only between sites with like neighbours, and to about 0.03 electron. In our tests an imbalance of under 0.2 electron followed the gradient poorly."]}, "run_times": {"this_property": ["r²SCAN single point with electric field gradients, 2 runs (16 atoms): 25 s (192 k-points) and 35 s (400 k-points) on 16 vCPUs (AMD EPYC).", "r²SCAN single point (16 atoms, 192 k-points): 31 s on 16 vCPUs (AMD EPYC).", "Together these used 24 vCPU-minutes."]}}